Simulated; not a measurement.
{"formula": "Ag2HgSiS4", "space_group": "Pmn2_1", "property": "point defect", "of": {"defect": "S vacancy", "site": ["S", "2a", 0, 0.3913, 0.8726]}, "method": {"name": "r²SCAN supercell at one k-point, searched from several starting structures in PBEsol, corrected for its size, and set against HSE06's band edges", "program": "VASP 6.6.1, with our DFT code for the band edges and the permittivity, and pydefect 0.10.1 for the correction", "known_error": "Seven anion vacancies' levels were 0.6 eV from measured ones on average; formation energies were 0.5 eV off for Schottky and Frenkel pairs, nearly all in halides, and a like calculation of neutral oxygen vacancies was 0.8 eV off."}, "notes": ["Only the nearest neighbours are listed, so longer bonds may be left out.", "The remaining notes are on the crystal's structure and ground state.", "r²SCAN puts Cu's and Ag's filled d levels too high, so such a compound's gap is typically 0.6 to 1.1 eV too narrow, and can close."], "caution": "Some of these results are doubtful; see the notes after them.", "values": {"host_band_gap_eV": 1.65, "stable_charges": [2, 0], "further_charges_may_be_stable": true, "transition_levels": [{"charges": "+2/0", "above_valence_band_eV": 0.53, "below_conduction_band_eV": 1.13}], "formation_energy_with_fermi_level_at_valence_band_top_eV": {"+2": 0.32, "+1": 1.53, "0": 1.37}, "formation_energy_with_fermi_level_in_mid_gap_eV": 1.37, "growth_for_these_energies": {"favours_the_defect": "most", "chemical_potentials_from_elements_at_0_K_eV": {"S": -0.56}, "in_equilibrium_with": ["elemental Ag", "elemental Hg", "solid SiS₂ from the Materials Project"]}, "opposite_growth": {"chemical_potentials_from_elements_at_0_K_eV": {"S": 0.0}, "in_equilibrium_with": ["elemental S"], "adds_to_formation_energy_eV": 0.56}}, "structure": {"cell": {"a": 7.665, "b": 7.04, "c": 6.636}, "sites": [["Ag", "4b", 0.2412, 0.1707, 0], ["Hg", "2a", 0, 0.3673, 0.4858], ["Si", "2a", 0, 0.6756, 0.9825], ["S", "2a", 0, 0.3913, 0.8726], ["S", "2a", 0, 0.6852, 0.3037], ["S", "4b", 0.2252, 0.827, 0.8778]], "relaxed_in": "r²SCAN", "starting_structure": "a guess, made by putting other elements into another crystal's structure, and relaxing or resizing it with learned potentials"}, "ground_state": {"method": "r²SCAN", "program": "our DFT code", "energy_above_hull_meV_per_atom": 0, "magnetic_order": "none"}, "notes_on_the_results": {"notes": ["Charges from +2 to 0 were calculated, in a supercell of 48 atoms whose images lie 9.7 Å apart. There, at one mean-value k-point, away from Γ, VASP relaxed eleven defect structures with PBEsol, and then, with r²SCAN, the best at each charge that the defect held. A relaxation stops, often at its first step in the second functional, once it is predicted to gain under 4 meV more in the first or 8 meV in the second, and that gain is counted. One that runs out of steps may have up to 50 meV left. The size correction (after Kumagai and Oba) uses a static permittivity of 9.7 to 16.7 by axis. Of three sites it is on the one that is lowest at a charge of +2, by 0.01 and 0.17 eV in PBEsol. Its other charges were started only there, and on another site its levels may differ.", "Aligned by the mean electrostatic potential, HSE06's valence-band top lies 0.50 eV below r²SCAN's, and its conduction-band bottom 0.23 eV above r²SCAN's, whose gap is 0.93 eV with the supercell's settings. These values leave out spin–orbit coupling, which hardly changes the ground state's gap. Unless it is said below, a deep level stays put while those edges move, so its depth changes by that edge's shift.", "The level (+2/0) takes more than one electron at once (negative U), and there the charge +1 lies 0.68 eV higher.", "At a charge of +2, its nearest Si (at first 2.13 Å away) moves about 0.85 Å outwards, its 2 nearest Ag (at first 2.56 Å away) move about 0.75 Å outwards, and its nearest Hg (at first 2.57 Å away) moves about 0.7 Å outwards. At a charge of 0, one Hg atom nearby moves 1.6 Å towards the site, and then has 1 Si at 2.57 Å, 1 S at 2.77 Å and 1 Ag at 3.35 Å.", "No run was made at a negative charge, since the search stops where PBEsol shows no level of the defect's own for more electrons, so such a state isn't ruled out.", "A separate search, for the crystal's doping limits, found this defect lower, with a formation energy at the valence-band top of 2.72 eV at a charge of −1 and 4.19 eV at −2, though perhaps on another site. So a stable charge or a level may be missing or wrong here."]}, "run_times": {"this_property": ["Our DFT code, r²SCAN single point (16 atoms, 36 k-points): 14 s on 4 vCPUs (AMD EPYC).", "Our DFT code, HSE06 single point (16 atoms, 54 k-points): 2.8 min on 16 vCPUs (AMD EPYC).", "Our DFT code, r²SCAN single point with band energies (16 atoms, 54 k-points, bands at 4 k-points): 20 s on 4 vCPUs (AMD EPYC).", "Our DFT code, r²SCAN DFPT Γ-point phonons, permittivity and Born charges with their ground state (16 atoms, 72 k-points, 294-point k-mesh for the density and further k-points of its own for the field's response): 4.0 min on 16 vCPUs (AMD EPYC).", "Our DFT code, r²SCAN DFPT Γ-point phonons with their ground state (16 atoms, 250 k-points): 3.8 min on 16 vCPUs (AMD EPYC).", "pydefect, finite-size charge corrections, 12 runs: 1 to 5 s each on 4 vCPUs (AMD EPYC), summing to 28 s.", "Its runs, timed or not, include those on the perfect crystal, and any on an element, but not those behind its hull of competing phases."]}}